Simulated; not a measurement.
{"formula": "NaYO2", "space_group": "C2/c", "property": "band gap", "method": {"name": "HSE06, without phonons or spin–orbit coupling, but for the values that name the coupling", "program": "dft"}, "structure": {"cell": {"a": 6.62, "b": 13.194, "c": 5.931, "beta": 122.95}, "sites": [["Na", "4e", 0, 0.0557, 0.25], ["Na", "4e", 0, 0.8196, 0.25], ["Y", "4e", 0, 0.3068, 0.25], ["Y", "4e", 0, 0.5673, 0.25], ["O", "8f", 0.2072, 0.4366, 0.2082], ["O", "8f", 0.2294, 0.3119, 0.7096]], "relaxed_in": "r²SCAN", "starting_structure": "a measured one from the Crystallography Open Database"}, "values": {"band_gap_eV": 5.96, "gap_type": "direct", "valence_top_at": "Γ", "conduction_bottom_at": "Γ", "least_direct_gap_eV": 5.96, "band_gap_with_spin_orbit_eV": 5.95}, "ground_state": {"method": "r²SCAN", "program": "dft", "energy_above_hull_meV_per_atom": 0, "band_gap_eV": 5.07, "magnetic_order": "none"}, "notes_on_the_results": {"notes": ["The gap with spin–orbit coupling is HSE06's, less the 0.01 eV that the coupling takes from the gap in r²SCAN on this structure."], "on_the_method": {"known_error": "In our tests on crystals other than halides to which it gave 4 to 6 eV, HSE06 missed 14 measured band gaps by 0.4 eV on average, nearly always too narrow, and 28 edges of absorption by as much, either way."}}, "run_times": {"this_property": ["HSE06 single point with band energies (16 atoms, 36 k-points, bands at 4 k-points): 16 s on 16 vCPUs (AMD EPYC).", "r²SCAN+SOC single point with band energies (16 atoms, 45 k-points, with a search for the band edges over many further k-points): 17 s on 16 vCPUs (AMD EPYC).", "Together these used 8.8 vCPU-minutes.", "Of these, the runs added for a study of the band edges with spin–orbit coupling (methods run: r²SCAN+SOC) used 4.5 vCPU-minutes.", "A calculation may also rest on runs that weren't added for it."]}}